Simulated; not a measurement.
{"formula": "La8CuAu2", "space_group": "C2/m", "property": "plasma frequency and Fermi velocity", "method": {"name": "r²SCAN", "program": "The DFT code and BoltzTraP2 26.3.1", "known_error": "In our tests on 28 metals, its plasma frequencies missed the measured ones by 13% in the median and were mostly too high, most of all in the magnets Fe and FeSn, at 1.7 and 2.6 times the measured."}, "notes": ["BoltzTraP2 interpolated the bands from 1403 irreducible k-points. The sums over the Fermi surface are at 300 K, without spin–orbit coupling. The plasma frequency is Drude's, unscreened. All electrons are taken to have one mean free path λ, which isn't calculated. Correlations that make electrons heavier are left out."], "values": {"plasma_frequency_eV": 2.45, "rms_fermi_velocity_1e5_m_per_s": 2.78, "resistivity_times_mean_free_path_1e-16_ohm_m2": 24.5, "lowest_plasma_frequency_eV": 2.23, "highest_plasma_frequency_eV": 2.7, "resistivity_times_mean_free_path_along_best_axis_1e-16_ohm_m2": 21.4, "resistivity_times_mean_free_path_along_worst_axis_1e-16_ohm_m2": 26.7}, "structure": {"cell": {"a": 19.172, "b": 5.242, "c": 7.075, "beta": 108.98}, "sites": [["La", "4i", 0.0867, 0, 0.4656], ["La", "4i", 0.1691, 0, 0.0064], ["La", "4i", 0.2994, 0, 0.6595], ["La", "4i", 0.4796, 0, 0.211], ["Cu", "2a", 0, 0, 0], ["Au", "4i", 0.3289, 0, 0.2593]], "relaxed_in": "r²SCAN", "starting_structure": "a calculated one from the Alexandria database"}, "ground_state": {"method": "r²SCAN", "program": "dft", "energy_above_hull_meV_per_atom": 15, "magnetic_order": "none"}, "notes_on_the_results": {"notes": ["The plasma frequency is 2.70 eV at 13° from c, 2.38 along b and 2.23 at 13° from the normal to the bc plane, with a root mean square of 2.45. On their own k-mesh, these sums have 0.90 states per eV and atom at the Fermi level.", "The resistivity times λ is 21.4 × 10⁻¹⁶ Ω m² at 15° from c, 26.1 along b and 26.7 at 15° from the normal to the bc plane, with a harmonic mean of 24.5."]}, "run_times": {"this_property": ["r²SCAN single point with band energies, 8 runs (11 atoms, 144 k-points): from 15 s (bands at 70 k-points) to 60 s (bands at 320 k-points) on 16 vCPUs (AMD EPYC), summing to 5.7 min.", "BoltzTraP2, band interpolation and Boltzmann transport, 4 runs (11 atoms, 10 bands): from 2 s (70 irreducible k-points) to 8 s (1,403 irreducible k-points) on 4 vCPUs (AMD EPYC), summing to 16 s.", "Together these used 92 vCPU-minutes."]}}